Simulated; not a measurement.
{"property": "capture of carriers at a defect's level", "host": "α-quartz SiO₂", "formula": "SiO2", "space_group": "P3_221", "defect": "an interstitial H next to an interstitial O", "symbol": "H_i–O_i", "level": "(+1/0)", "series": ["Capture at the levels of H_i–O_i in α-quartz SiO₂", "Capture at the (+1/0) level of H_i in α-quartz SiO₂, alone and with a neighbouring defect", "Capture at the (+1/0) level of O_i in α-quartz SiO₂, alone and with a neighbouring defect"], "method": "Every value is calculated by DFT, and not measured, in our plane-wave PAW DFT code. Each is under its method's name: the screened hybrid HSE06; DD-r²SCAN, which is r²SCAN with a share of 1/ε∞ = 0.417 of unscreened exact exchange; the middle-range hybrid HISS; or plain r²SCAN, whose gap is too narrow. The cell has 144 sites, on r²SCAN's lattice, with one mean-value k-point and smooth cutoffs centred on 510 eV (HSE06 and HISS) and 540 eV (DD-r²SCAN and r²SCAN). Each charge's start came from a search of many sites, shapes and spins in r²SCAN and HSE06, on an earlier build. HSE06 relaxed those starts. To find two states that a downhill path joins, one charge's structure is then given the other charge and relaxed. Each method relaxed both states at those spins, and followed each along the line through the minima, with closed shells kept unpolarised. Lower electronic states were searched for at both minima's structures, and not at the other points. The points take a looser SCF tolerance than the default, which moved a test's energy by under 0.2 meV. Where the carrier leaves its orbital on the defect, the difference of the two curves is extended as a straight line. Levels have Kumagai and Oba's correction (Phys. Rev. B 89, 195205), and count from that method's own band edges. The ions beyond the cell are added, as a second vibration that a point charge displaces, to the relaxation energies, Huang–Rhys factors, light, barriers and cross-sections. Cross-sections follow Alkauskas, Yan and Van de Walle (Phys. Rev. B 90, 075202), on each method's anharmonic curves. All take HSE06's electron–phonon coupling with the bands within 26 meV of the edge, uncorrected for the cell's charge, and a point charge's Sommerfeld factor at HSE06's harmonic mean mass. That analysis is by our own code. There is no spin–orbit coupling, dispersion term, vibrational entropy or narrowing of the gap by vibrations.", "lab_check": {"result": "This kind missed most of the marks that were set before it was compared with measurements. Only its levels passed. The figures are HSE06's, mostly for Si, Ge and GaN, and no gate oxide or silicon nitride was checked.", "levels": "Passed in HSE06 and DD-r²SCAN, and missed in the other two. 55 of 57 were found, and missed by 0.13 eV on average (10% of the gap), and by up to 0.67. DD-r²SCAN's missed by 0.13, HISS's by 0.18 and r²SCAN's by 0.28. Differences within a host missed by 0.14 eV, which is 90% of their mean size, though those over 0.2 eV had the right sign in 93% of pairs. The only three in oxides (Ga₂O₃ and ZnO) were all about 0.4 eV too shallow (34 to 71% of their depth). HSE06's gaps of GaN and AlN are 8% too narrow, and the other hybrids' 5 to 16% too wide. Oxides' gaps may be further off.", "relaxation_energies": "Missed. 20 were too large by 0.17 eV on average (53% of the measured mean), as an offset and not a factor, and the other hybrids' were larger still. In GaN about 0.07 eV of that comes from how the measured ones are defined. Changes within a host were good to 28%, and those over 0.1 eV had the right sign in 96% of pairs. Ten phonon energies were 37% too low, largely as they leave out the ions beyond the cell.", "light": "Missed. All 16 energies were too low, by 0.45 eV on average (17%; DD-r²SCAN's missed by 12% and HISS's by 11%) and by up to 1.3 in ZnO, though changes over 0.2 eV within a host all had the right sign. Ten widths in GaN were within 11% on average, but their order was unreliable.", "cross_sections": "Missed badly. 30 of 44 got a value. The 16 that release under three times their relaxation energy were off by a median factor of 10, and by up to 10⁵. The other 14 were off by a median factor of about 6,000, and by up to 10¹⁰ or more, nearly all too low, as were all 7 at attractive centres.", "barriers": "Missed. The cross-sections' own had a value for only 11, which missed by 0.02 eV on average, or as much as their size. Of the 16 classical barriers on the curves, 8 were under 0.1 eV, and the rest were 0.12 to 2.3 eV. So a high barrier or a small cross-section here doesn't show that the real capture is slow."}, "known_error": "A random sample, of 69 levels of 25 defects, was repeated in HSE06 in a cell about twice as large, at one k-point. In gaps over 2 eV the levels moved by 0.3% of the gap on average, the relaxation energies by 1.5% of their mean and the barriers by 5% of theirs. In narrower gaps those were 1.3%, 7% and 27%, the last mostly in a few cases. Cross-sections typically moved under twofold, but at worst by over 10⁵ (in Ge). By the later, fuller set of those repeats, about one in nine distances between the minima, and one in seven Huang–Rhys factors, moved by 10% or more. Searching 26 crossings in all coordinates changed their barriers by about 20% of their mean, and lowered 5 by over 0.1 eV. In a small cell, VASP's HSE06 repeated 172 sums of the two relaxation energies to 0.3% of their mean in the wider gaps, and to 0.5% in the narrower. In one more it ended in another electronic state, and was 55% higher. A barrier that rests on an extended curve is rough. Searching 61 defects again, with three times the random moves, found a lower state at 7 of their 183 stable charges (4%).", "definitions": "Q is the mass-weighted distance along the straight line from the higher charge's minimum (x = 0) to the lower's (x = 1). A charge's relaxation energy is its energy at the other's structure above its own minimum. Its phonon energy is from the cell's curvature along Q about that minimum, and its Huang–Rhys factor counts the phonons in its relaxation. A barrier on the curves is the least classical energy at which the two states meet, with the carrier at its band's edge. Tunnelling or a crossing off the line can make a real activation energy far lower, and a repulsive centre's field adds to it. Marcus's is (released − λ)²/4λ, for the mean relaxation energy λ, where the two are within twofold. A capture is inverted if it releases more than the final charge's relaxation energy. Light's energies are vertical ones, between the level and that band's edge. They're given where they lie in the gap and both charges keep the carrier on the defect, and don't show that it glows. A width is at half height, for a Gaussian. It takes one vibration along the line for all those in the cell, and so is narrower than they would give wherever soft and stiff ones both take part. A cross-section is for direct capture by many phonons alone, into one final structure, and is the coefficient over √(3kT/m), with the density-of-states mass. It leaves out capture through excited or hydrogen-like states, other vibrations, Auger capture and light, so a real one can be far larger. The carrier is taken to be in its band, though many oxides trap holes by themselves. A host's atom between the sites, with an empty site beside it, has sometimes just swung aside by about 1 Å, with its bonds whole. A small v is a vacancy.", "notes_with_values_in_HSE06_unless_they_name_another_method": ["Some of these results are doubtful; see the notes after them."], "band_gap_eV": {"HSE06": 7.82, "DD-r²SCAN": 10.58, "HISS": 8.97, "r²SCAN": 6.61}, "level_above_valence_band_eV": {"HSE06": 2.34, "DD-r²SCAN": 3.63, "HISS": 2.9, "r²SCAN": 1.28}, "distance_between_the_minima_u½Å": {"HSE06": 4.64, "DD-r²SCAN": 4.66, "HISS": 4.62, "r²SCAN": 4.71}, "longest_move_of_an_atom_Å": {"HSE06": 0.62, "DD-r²SCAN": 0.6, "HISS": 0.69, "r²SCAN": 0.65}, "part_of_each_relaxation_energy_from_ions_beyond_the_cell_eV": 0.33, "states": [{"charge": 1, "net_spin_μB": 0, "structure_in_HSE06": "One O lies between the sites, with 1 H at 0.99 Å and 1 O at 1.42 Å. One H lies between the sites, with 1 O at 0.99 Å. Those two atoms are 0.99 Å apart.", "relaxation_energy_eV": {"HSE06": 3.26, "DD-r²SCAN": 3.99, "HISS": 3.85, "r²SCAN": 2.26}, "phonon_energy_meV": {"HSE06": 47, "DD-r²SCAN": 80, "HISS": 83, "r²SCAN": 42}, "Huang_Rhys_factor": {"HSE06": 65.0, "DD-r²SCAN": 48.0, "HISS": 45.0, "r²SCAN": 49.0}}, {"charge": 0, "net_spin_μB": 1, "structure_in_HSE06": "One O lies between the sites, with 1 H at 0.97 Å, 1 Si at 1.98 Å and 3 O at 2.02 to 2.53 Å. One H lies between the sites, with 1 O at 0.97 Å. Those two atoms are 0.97 Å apart.", "relaxation_energy_eV": {"HSE06": 5.15, "DD-r²SCAN": 5.87, "HISS": 5.76, "r²SCAN": 4.67}, "phonon_energy_meV": {"HSE06": 38, "DD-r²SCAN": 49, "HISS": 52, "r²SCAN": 37}, "Huang_Rhys_factor": {"HSE06": 130.0, "DD-r²SCAN": 120.0, "HISS": 110.0, "r²SCAN": 120.0}}], "electron_capture": {"reaction": "H_i–O_i(+1) + e⁻ → H_i–O_i(0)", "centre": "attractive", "energy_released_eV": {"HSE06": 5.49, "DD-r²SCAN": 6.95, "HISS": 6.07, "r²SCAN": 5.33}, "barrier_rests_on_an_extended_curve_in": "HSE06, DD-r²SCAN and r²SCAN", "barrier_on_the_curves_eV": {"HSE06": 0.0, "DD-r²SCAN": 0.07, "HISS": 0.01, "r²SCAN": 0.02}, "Marcus's_barrier_eV": {"HSE06": 0.1, "DD-r²SCAN": 0.21, "HISS": 0.08}, "emitted_light_eV": {"HSE06": 0.33, "DD-r²SCAN": 1.08, "HISS": 0.31, "r²SCAN": 0.66}, "no_cross_section": "No usable electron–phonon coupling was obtained."}, "hole_capture": {"reaction": "H_i–O_i(0) + h⁺ → H_i–O_i(+1)", "centre": "neutral", "energy_released_eV": {"HSE06": 2.34, "DD-r²SCAN": 3.63, "HISS": 2.9, "r²SCAN": 1.28}, "barrier_on_the_curves_eV": {"DD-r²SCAN": 0.04}, "Marcus's_barrier_eV": {"HSE06": 0.21, "DD-r²SCAN": 0.09, "HISS": 0.19}, "absorbed_light_that_frees_the_carrier_eV": {"HSE06": 7.49, "DD-r²SCAN": 9.5, "HISS": 8.66, "r²SCAN": 5.95}, "doubts_on_the_cross_section": "The coupling was taken at a minimum beyond the stretch over which the curves follow one orbital, so it may be another orbital's.", "direct_multiphonon_cross_section_at_300_K_cm²": {"HSE06": 1.6e-17, "r²SCAN": 4.7e-20}, "in_HSE06": {"coupling_eV_per_u½Å": 0.0062, "coupling_taken_at": "H_i–O_i(+1)", "Sommerfeld_factor_at_300_K": 1.0, "coefficient_at_300_K_cm³_per_s": 9.1e-11, "cross_section_cm²": {"150 K": 3.8e-18, "450 K": 3.9e-17}, "its_activation_energy_near_300_K_eV": 0.06}}, "agreement_between_methods": {"the_level_lies": {"in the gap's lower half": "HSE06, DD-r²SCAN, HISS and r²SCAN"}, "the_lower_barrier_on_the_curves_is": {"the electron's": "HSE06, HISS and r²SCAN", "neither, within 0.05 eV or both too high": "DD-r²SCAN"}, "the_electron's_capture_is": {"inverted": "HSE06, DD-r²SCAN, HISS and r²SCAN"}, "the_hole's_capture_is": {"not inverted": "HSE06, DD-r²SCAN, HISS and r²SCAN"}, "range_of_λ_among_the_hybrids_as_percent_of_its_mean": 16}, "atoms_in_HSE06": {"orbital_that_takes_the_carrier": "By Löwdin's projections at x = 0.5 and one k-point, which can make like atoms differ, it has 55% on O1 (mostly p) and 36% on O2 (mostly p), and 0% on the half of the atoms that is furthest from the defect.", "bonds_and_near_distances_that_change_most_Å_from_+1_to_0": ["O1–O2 1.421 → 2.018", "O1–Si1 2.463 → 1.983", "Si2–O2 1.757 → 1.609", "O2–Si1 1.761 → 1.651", "Si1–O5 1.580 → 1.651", "Si1–O4 1.587 → 1.633"], "columns": "atom | place at x = 0, in Å from the defect's middle | move to x = 1, in Å | moments at x = 0 and 1, in μB | Bader charges likewise", "nearest_atoms": ["O1 | 0.24 0.36 -0.23 | -0.26 0.38 0.42 | 0.00 0.67 | -0.56 -0.86", "H1 | -0.24 -0.36 0.23 | -0.03 0.23 0.30 | 0.00 0.02 | 0.65 0.63", "O2 | 1.53 0.35 0.38 | 0.44 0.10 0.04 | 0.00 0.25 | -1.00 -1.49", "O3 | -1.59 -1.26 0.56 | -0.06 -0.03 0.04 | 0.00 0.00 | -1.66 -1.67", "Si1 | 1.41 1.75 1.44 | -0.09 -0.08 -0.12 | 0.00 0.01 | 3.34 3.36", "Si2 | 2.57 -0.75 -0.50 | 0.04 0.06 0.00 | 0.00 0.01 | 3.33 3.35", "O4 | 0.38 1.23 2.54 | 0.04 0.04 0.09 | 0.00 0.00 | -1.67 -1.67", "O5 | 2.89 1.91 1.96 | -0.16 0.21 0.10 | 0.00 0.01 | -1.66 -1.66"]}, "curves_in_HSE06": {"columns": "x | Q in u½Å | the cell's energy in eV above its own minimum, of H_i–O_i(+1) | of H_i–O_i(0). Brackets mark a point that the curve leaves out, as one charge's electrons are changing their state there or before it, and a dash one that wasn't obtained.", "points": ["-0.64 | -2.97 | 2.555 | –", "-0.47 | -2.17 | 1.392 | –", "-0.31 | -1.45 | 0.610 | –", "-0.17 | -0.77 | 0.167 | (5.477)", "0.00 | 0.00 | 0.000 | (4.822)", "0.17 | 0.77 | 0.147 | 3.316", "0.33 | 1.55 | 0.539 | 2.038", "0.50 | 2.32 | 1.099 | 1.093", "0.67 | 3.09 | 1.744 | 0.463", "0.83 | 3.86 | 2.378 | 0.111", "1.00 | 4.64 | 2.927 | 0.000", "1.18 | 5.50 | 3.420 | 0.124", "1.41 | 6.55 | (3.880) | 0.554", "1.69 | 7.86 | – | 1.333", "2.02 | 9.36 | – | 2.786"]}, "host_crystal": {"primitive_cell_Å": ["4.9192 0.0000 0.0000", "-2.4596 4.2602 0.0000", "0.0000 0.0000 5.4160"], "supercell_matrix": [[-2, 1, 0], [-2, -3, 0], [2, 1, 2]], "nearest_image_Å": 13, "means_over_directions_in_r²SCAN": {"optical_permittivity": 2.4, "static_permittivity": 4.5, "mean_longitudinal_optical_phonon_meV": 124}, "masses_of_one_band_and_valley_in_HSE06": {"electron": {"density_of_states": 0.49, "harmonic_mean": 0.49}, "hole": {"density_of_states": 4.2, "harmonic_mean": 3.0}}}, "notes_on_the_results": {"notes_with_values_in_HSE06_unless_they_name_another_method": ["At the other charge's structure H_i–O_i(+1) has a lower electronic state than the one whose values are given: by 0.40 eV in HSE06 (net spin 0 μB), 1.12 eV in DD-r²SCAN (net spin 2 μB), 0.74 eV in HISS (net spin 2 μB) and 0.36 eV in r²SCAN (net spin 2 μB).", "This H_i–O_i(0) lies 0.03 eV above the lowest that was found at that charge. The level between the two charges' lowest states is at 2.30 eV from the valence band's edge.", "When the lowest H_i–O_i(0) was given a hole, it relaxed to a state 0.37 eV above the lowest H_i–O_i(+1).", "In HSE06 and r²SCAN the carrier changes its orbital on the defect between the minima. The curves keep to one orbital, so barriers beyond that change are less sure.", "In HSE06, DD-r²SCAN, HISS and r²SCAN an atom moves by over 0.6 Å, so one straight vibration describes the change only roughly.", "In DD-r²SCAN and HISS an atom ended over 0.25 Å from its start, so the values are for another structure than HSE06's.", "A level that involves a strongly relaxed state can depend on the cell. "]}, "run_times": ["HSE06 relaxation and search for lower electronic states in our DFT code, 4 runs (146 atoms): 17 to 36 s each on one H100.", "HSE06 in our DFT code: both charges' relaxations, the points of both curves, and the searches for lower electronic states (146 atoms): 140 s on one H100.", "HSE06 relaxation of the perfect supercell, and band edges in the primitive cell, in our DFT code (144 atoms): 15 s on one H200.", "HSE06 electron–phonon couplings with the band edges in our DFT code (146 atoms): 53 s on one H100.", "DD-r²SCAN in our DFT code: both charges' relaxations, the points of both curves, and the searches for lower electronic states (146 atoms): 266 s on one H100.", "DD-r²SCAN relaxation of the perfect supercell, and band edges in the primitive cell, in our DFT code (144 atoms): 14 s on one H200.", "HISS in our DFT code: both charges' relaxations, the points of both curves, and the searches for lower electronic states (146 atoms): 217 s on one H100.", "HISS relaxation of the perfect supercell, and band edges in the primitive cell, in our DFT code (144 atoms): 24 s on one H200.", "r²SCAN in our DFT code: both charges' relaxations, the points of both curves, and the searches for lower electronic states (146 atoms): 927 s on 32 vCPUs (Intel Xeon).", "r²SCAN relaxation of the perfect supercell, and band edges in the primitive cell, in our DFT code (144 atoms): 10 s on 32 vCPUs (AMD EPYC)."]}